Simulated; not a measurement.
{"property": "capture of carriers at a defect's level", "host": "zinc-blende InP", "formula": "InP", "space_group": "F-43m", "defect": "Ru on a site of In", "symbol": "Ru_In", "level": "(0/-1)", "series": ["Capture at the levels of Ru_In in zinc-blende InP", "Capture at the (0/-1) level of Ru_In in zinc-blende InP, alone and with a neighbouring defect", "Capture at the (0/-1) level of defects on a site of In in zinc-blende InP", "Capture at the (0/-1) level of Ru on a cation's site, in several hosts"], "method": "Every value is calculated by DFT, and not measured, in our plane-wave PAW DFT code. Each is under its method's name: the screened hybrid HSE06; DD-r²SCAN, which is r²SCAN with a share of 1/ε∞ = 0.103 of unscreened exact exchange; the middle-range hybrid HISS; or plain r²SCAN, whose gap is too narrow. The cell has 216 sites, on r²SCAN's lattice, with one mean-value k-point and smooth cutoffs centred on 360 eV (HSE06 and HISS) and 450 eV (DD-r²SCAN and r²SCAN). Each charge's start came from a search of many sites, shapes and spins in r²SCAN and HSE06. HSE06 relaxed those starts. To find two states that a downhill path joins, one charge's structure is then given the other charge and relaxed. Each method relaxed both states at those spins, and followed each along the line through the minima, with closed shells kept unpolarised. Lower electronic states were searched for at both minima's structures, and not at the other points. The points take a looser SCF tolerance than the default, which moved a test's energy by under 0.2 meV. Where the carrier leaves its orbital on the defect, the difference of the two curves is extended as a straight line. Levels have Kumagai and Oba's correction (Phys. Rev. B 89, 195205), and count from that method's own band edges. The ions beyond the cell are added, as a second vibration that a point charge displaces, to the relaxation energies, Huang–Rhys factors, light, barriers and cross-sections. Cross-sections follow Alkauskas, Yan and Van de Walle (Phys. Rev. B 90, 075202), on each method's anharmonic curves. All take HSE06's electron–phonon coupling with the bands within 26 meV of the edge, uncorrected for the cell's charge, and a point charge's Sommerfeld factor at HSE06's harmonic mean mass. That analysis is by our own code. There is no spin–orbit coupling, dispersion term, vibrational entropy or narrowing of the gap by vibrations.", "lab_check": {"result": "This kind missed most of the marks that were set before it was compared with measurements. Only its levels passed. The figures are HSE06's, mostly for Si, Ge and GaN, and no gate oxide or silicon nitride was checked.", "levels": "Passed in HSE06 and DD-r²SCAN, and missed in the other two. 55 of 57 were found, and missed by 0.13 eV on average (10% of the gap), and by up to 0.67. DD-r²SCAN's missed by 0.13, HISS's by 0.18 and r²SCAN's by 0.28. Differences within a host missed by 0.14 eV, which is 90% of their mean size, though those over 0.2 eV had the right sign in 93% of pairs. The only three in oxides (Ga₂O₃ and ZnO) were all about 0.4 eV too shallow (34 to 71% of their depth). HSE06's gaps of GaN and AlN are 8% too narrow, and the other hybrids' 5 to 16% too wide. Oxides' gaps may be further off.", "relaxation_energies": "Missed. 20 were too large by 0.17 eV on average (53% of the measured mean), as an offset and not a factor, and the other hybrids' were larger still. In GaN about 0.07 eV of that comes from how the measured ones are defined. Changes within a host were good to 28%, and those over 0.1 eV had the right sign in 96% of pairs. Ten phonon energies were 37% too low, largely as they leave out the ions beyond the cell.", "light": "Missed. All 16 energies were too low, by 0.45 eV on average (17%; DD-r²SCAN's missed by 12% and HISS's by 11%) and by up to 1.3 in ZnO, though changes over 0.2 eV within a host all had the right sign. Ten widths in GaN were within 11% on average, but their order was unreliable.", "cross_sections": "Missed badly. 30 of 44 got a value. The 16 that release under three times their relaxation energy were off by a median factor of 10, and by up to 10⁵. The other 14 were off by a median factor of about 6,000, and by up to 10¹⁰ or more, nearly all too low, as were all 7 at attractive centres.", "barriers": "Missed. The cross-sections' own had a value for only 11, which missed by 0.02 eV on average, or as much as their size. Of the 16 classical barriers on the curves, 8 were under 0.1 eV, and the rest were 0.12 to 2.3 eV. So a high barrier or a small cross-section here doesn't show that the real capture is slow."}, "known_error": "A random sample, of 69 levels of 25 defects, was repeated in HSE06 in a cell about twice as large, at one k-point. In gaps over 2 eV the levels moved by 0.3% of the gap on average, the relaxation energies by 1.5% of their mean and the barriers by 5% of theirs. In narrower gaps those were 1.3%, 7% and 27%, the last mostly in a few cases. Cross-sections typically moved under twofold, but at worst by over 10⁵ (in Ge). By the later, fuller set of those repeats, about one in nine distances between the minima, and one in seven Huang–Rhys factors, moved by 10% or more. Searching 26 crossings in all coordinates changed their barriers by about 20% of their mean, and lowered 5 by over 0.1 eV. In a small cell, VASP's HSE06 repeated 172 sums of the two relaxation energies to 0.3% of their mean in the wider gaps, and to 0.5% in the narrower. In one more it ended in another electronic state, and was 55% higher. A barrier that rests on an extended curve is rough. Searching 47 defects again, with three times the random moves, found a state that was over 0.1 eV lower at 5 of their 154 stable charges (3%), all in oxides.", "definitions": "Q is the mass-weighted distance along the straight line from the higher charge's minimum (x = 0) to the lower's (x = 1). A charge's relaxation energy is its energy at the other's structure above its own minimum. Its phonon energy is from the cell's curvature along Q about that minimum, and its Huang–Rhys factor counts the phonons in its relaxation. A barrier on the curves is the least classical energy at which the two states meet, with the carrier at its band's edge. Tunnelling or a crossing off the line can make a real activation energy far lower, and a repulsive centre's field adds to it. Marcus's is (released − λ)²/4λ, for the mean relaxation energy λ, where the two are within twofold. A capture is inverted if it releases more than the final charge's relaxation energy. Light's energies are vertical ones, between the level and that band's edge. They're given where they lie in the gap and both charges keep the carrier on the defect, and don't show that it glows. A width is at half height, for a Gaussian. It takes one vibration along the line for all those in the cell, and so is narrower than they would give wherever soft and stiff ones both take part. A cross-section is for direct capture by many phonons alone, into one final structure, and is the coefficient over √(3kT/m), with the density-of-states mass. It leaves out capture through excited or hydrogen-like states, other vibrations, Auger capture and light, so a real one can be far larger. The carrier is taken to be in its band, though many oxides trap holes by themselves. A host's atom between the sites, with an empty site beside it, has sometimes just swung aside by about 1 Å, with its bonds whole. A small v is a vacancy.", "notes_with_values_in_HSE06_unless_they_name_another_method": ["Some of these results are doubtful; see the notes after them."], "band_gap_eV": {"HSE06": 1.35, "DD-r²SCAN": 1.48, "HISS": 1.73, "r²SCAN": 1.03}, "level_above_valence_band_eV": {"HSE06": 1.27, "DD-r²SCAN": 1.31, "HISS": 1.31, "r²SCAN": 1.11}, "distance_between_the_minima_u½Å": {"HSE06": 2.67, "DD-r²SCAN": 2.57, "HISS": 2.63, "r²SCAN": 2.5}, "longest_move_of_an_atom_Å": {"HSE06": 0.12, "DD-r²SCAN": 0.11, "HISS": 0.14, "r²SCAN": 0.11}, "part_of_each_relaxation_energy_from_ions_beyond_the_cell_eV": 0.03, "states": [{"charge": 0, "net_spin_μB": 1, "structure_in_HSE06": "One Ru lies on a 4-fold site of In, with 4 P at 2.30 to 2.36 Å.", "relaxation_energy_eV": {"HSE06": 0.19, "DD-r²SCAN": 0.18, "HISS": 0.23, "r²SCAN": 0.16}, "phonon_energy_meV": {"HSE06": 14, "DD-r²SCAN": 14, "HISS": 16, "r²SCAN": 13}, "Huang_Rhys_factor": {"HSE06": 13.0, "DD-r²SCAN": 12.0, "HISS": 14.0, "r²SCAN": 11.0}}, {"charge": -1, "net_spin_μB": 2, "structure_in_HSE06": "One Ru lies on a 4-fold site of In, with 4 P at 2.30 to 2.36 Å.", "relaxation_energy_eV": {"HSE06": 0.19, "DD-r²SCAN": 0.18, "HISS": 0.23, "r²SCAN": 0.16}, "phonon_energy_meV": {"HSE06": 14, "DD-r²SCAN": 14, "HISS": 16, "r²SCAN": 13}, "Huang_Rhys_factor": {"HSE06": 12.0, "DD-r²SCAN": 11.0, "HISS": 13.0, "r²SCAN": 10.0}}], "electron_capture": {"reaction": "Ru_In(0) + e⁻ → Ru_In(-1)", "centre": "neutral", "energy_released_eV": {"HSE06": 0.08, "DD-r²SCAN": 0.17, "HISS": 0.41, "r²SCAN": -0.08}, "barrier_rests_on_an_extended_curve_in": "HISS", "barrier_on_the_curves_eV": {"HSE06": 0.02, "DD-r²SCAN": 0.0, "HISS": 0.04, "r²SCAN": 0.09}, "Marcus's_barrier_eV": {"HSE06": 0.02, "DD-r²SCAN": 0.0, "HISS": 0.04, "r²SCAN": 0.09}, "emitted_light_eV": {"HISS": 0.19}, "absorbed_light_that_frees_the_carrier_eV": {"HSE06": 0.28, "DD-r²SCAN": 0.35, "HISS": 0.65, "r²SCAN": 0.09}, "doubts_on_the_cross_section": "The coupling along the line is very weak, as it is where symmetry forbids it, so other vibrations, or a band just past the edge, may carry the capture.", "direct_multiphonon_cross_section_at_300_K_cm²": {"HSE06": 4.4e-20, "DD-r²SCAN": 1.3e-19, "HISS": 5.7e-20}, "its_range_among_the_hybrids_in_decades": 0.5, "in_HSE06": {"coupling_eV_per_u½Å": 0.0001, "coupling_taken_at": "Ru_In(-1)", "Sommerfeld_factor_at_300_K": 1.0, "coefficient_at_300_K_cm³_per_s": 1.8e-12, "cross_section_cm²": {"150 K": 5.5e-20, "450 K": 3.5e-20}, "its_activation_energy_near_300_K_eV": -0.01}}, "hole_capture": {"reaction": "Ru_In(-1) + h⁺ → Ru_In(0)", "centre": "attractive", "energy_released_eV": {"HSE06": 1.27, "DD-r²SCAN": 1.31, "HISS": 1.31, "r²SCAN": 1.11}, "barrier_rests_on_an_extended_curve_in": "HSE06, DD-r²SCAN, HISS and r²SCAN", "barrier_on_the_curves_eV": {"HSE06": 1.52, "DD-r²SCAN": 1.79, "HISS": 1.25, "r²SCAN": 1.43}, "Marcus's_barrier_eV": {"HSE06": 1.51, "DD-r²SCAN": 1.74, "HISS": 1.26, "r²SCAN": 1.42}, "emitted_light_eV": {"HSE06": 1.07, "DD-r²SCAN": 1.12, "HISS": 1.08, "r²SCAN": 0.94}, "its_width_at_0_K_eV": {"HSE06": 0.14, "DD-r²SCAN": 0.14, "HISS": 0.16, "r²SCAN": 0.13}, "absorbed_light_that_frees_the_carrier_eV": {"HISS": 1.54}, "doubts_on_the_cross_section": "In HSE06 the capture releases over three times its relaxation energy, where one vibration gives far too little, and other routes usually take over. An attractive centre often captures much faster through its hydrogen-like states.", "direct_multiphonon_cross_section_at_300_K_cm²": {"HSE06": "under 1e-24", "DD-r²SCAN": "under 1e-24", "HISS": "under 1e-24", "r²SCAN": "under 1e-24"}, "in_HSE06": {"coupling_eV_per_u½Å": 0.0076, "coupling_taken_at": "Ru_In(0)", "Sommerfeld_factor_at_300_K": 5.4}}, "agreement_between_methods": {"the_level_lies": {"in the gap's upper half": "HSE06, DD-r²SCAN and HISS", "outside the gap": "r²SCAN"}, "the_lower_barrier_on_the_curves_is": {"the electron's": "HSE06, DD-r²SCAN, HISS and r²SCAN"}, "the_electron's_capture_is": {"not inverted": "HSE06, DD-r²SCAN and r²SCAN", "inverted": "HISS"}, "the_hole's_capture_is": {"inverted": "HSE06, DD-r²SCAN, HISS and r²SCAN"}, "range_of_λ_among_the_hybrids_as_percent_of_its_mean": 25}, "atoms_in_HSE06": {"orbital_that_takes_the_carrier": "By Löwdin's projections at x = 0.5 and one k-point, which can make like atoms differ, it has 39% on Ru1 (mostly d), 13% on P2 (mostly p) and 13% on P3 (mostly p), and 5% on the half of the atoms that is furthest from the defect.", "bonds_and_near_distances_that_change_most_Å_from_0_to_-1": ["In2–P3 2.614 → 2.547", "In4–P2 2.614 → 2.547", "P2–Ru1 2.296 → 2.342", "P3–Ru1 2.296 → 2.342", "In3–P2 2.614 → 2.581", "In1–P3 2.614 → 2.581"], "columns": "atom | place at x = 0, in Å from the defect's middle | move to x = 1, in Å | moments at x = 0 and 1, in μB | Bader charges likewise", "nearest_atoms": ["Ru1 | 0.00 0.00 0.00 | 0.07 -0.01 0.01 | 0.54 1.15 | 0.22 0.21", "P1 | -1.23 -1.37 1.37 | -0.01 0.03 -0.03 | 0.02 0.02 | -0.72 -0.71", "P2 | 1.37 1.22 1.38 | -0.02 0.08 0.09 | 0.02 0.09 | -0.72 -0.82", "P3 | 1.37 -1.38 -1.22 | -0.02 -0.08 -0.08 | 0.03 0.09 | -0.72 -0.81", "P4 | -1.37 1.36 -1.35 | 0.01 -0.04 0.04 | 0.10 0.10 | -0.86 -0.84", "In1 | 2.92 -0.03 -2.84 | -0.02 -0.05 0.00 | 0.00 0.00 | 0.96 0.96", "In2 | 0.03 -2.92 -2.84 | 0.03 -0.05 -0.05 | 0.00 0.03 | 0.96 0.96", "In3 | 2.92 2.85 0.03 | -0.02 0.00 0.05 | 0.00 0.00 | 0.96 0.96", "In4 | 0.03 2.85 2.92 | 0.03 0.05 0.05 | 0.00 0.03 | 0.96 0.96"]}, "curves_in_HSE06": {"columns": "x | Q in u½Å | the cell's energy in eV above its own minimum, of Ru_In(0) | of Ru_In(-1). Brackets mark a point that the curve leaves out, as one charge's electrons are changing their state there or before it, and a dash one that wasn't obtained.", "points": ["-4.14 | -11.05 | 2.559 | –", "-2.98 | -7.94 | 1.384 | –", "-1.92 | -5.13 | 0.593 | –", "-0.92 | -2.45 | 0.138 | (0.389)", "0.00 | 0.00 | 0.000 | 0.161", "0.25 | 0.67 | 0.010 | 0.091", "0.50 | 1.33 | 0.041 | 0.041", "0.75 | 2.00 | 0.094 | 0.010", "1.00 | 2.67 | 0.167 | 0.000", "1.93 | 5.14 | (0.410) | 0.145", "2.88 | 7.67 | – | 0.607", "3.83 | 10.22 | – | 1.404", "4.83 | 12.88 | – | 2.603"]}, "host_crystal": {"primitive_cell_Å": ["2.9534 -2.9534 0.0000", "-2.9534 0.0000 -2.9533", "2.9534 2.9534 0.0000"], "supercell_matrix": [[-3, -6, -3], [-3, 0, 3], [-3, 0, -3]], "nearest_image_Å": 17.7, "means_over_directions_in_r²SCAN": {"optical_permittivity": 9.74, "static_permittivity": 12.7, "mean_longitudinal_optical_phonon_meV": 42}, "masses_of_one_band_and_valley_in_HSE06": {"electron": {"density_of_states": 0.081, "harmonic_mean": 0.081}, "hole": {"density_of_states": 0.68, "harmonic_mean": 0.17}}}, "notes_on_the_results": {"notes_with_values_in_HSE06_unless_they_name_another_method": ["In r²SCAN the level lies outside the gap, so one of the two charges would give up its carrier to a band.", "In this host bonds that should be equal can come out slightly unequal. "]}, "run_times": ["HSE06 relaxation and search for lower electronic states in our DFT code, 3 runs (216 atoms): 67 to 114 s each on one H100.", "HSE06 in our DFT code: both charges' relaxations, the points of both curves, and the searches for lower electronic states (216 atoms): 665 s on one H100.", "HSE06 relaxation of the perfect supercell, and band edges in the primitive cell, in our DFT code (216 atoms): 14 s on one H100.", "HSE06 electron–phonon couplings with the band edges in our DFT code (216 atoms): 417 s on one H100.", "DD-r²SCAN in our DFT code: both charges' relaxations, the points of both curves, and the searches for lower electronic states (216 atoms): 885 s on one H100.", "DD-r²SCAN relaxation of the perfect supercell, and band edges in the primitive cell, in our DFT code (216 atoms): 17 s on one H100.", "HISS in our DFT code: both charges' relaxations, the points of both curves, and the searches for lower electronic states (216 atoms): 793 s on one H100.", "HISS relaxation of the perfect supercell, and band edges in the primitive cell, in our DFT code (216 atoms): 27 s on one H100.", "r²SCAN in our DFT code: both charges' relaxations, the points of both curves, and the searches for lower electronic states (216 atoms): 4,545 s on 32 vCPUs (AMD EPYC 9755).", "r²SCAN relaxation of the perfect supercell, and band edges in the primitive cell, in our DFT code (216 atoms): 38 s on 32 vCPUs (AMD EPYC)."]}